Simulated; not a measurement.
{"formula": "CeCoAl4", "space_group": "Pmma", "property": "electric field gradients and quadrupole couplings", "method": {"name": "r²SCAN", "program": "dft", "known_error": "In our tests on 74 crystals, none a known magnet or with a U, 83 quadrupole couplings lay typically 10% from the measured ones, but small ones can be far off, and in four salts with nearly degenerate d orbitals Fe's Mössbauer splittings were mostly 1.6 to 3 times too large."}, "notes": ["The gradients are for atoms at rest. Vzz is the tensor's principal value of largest size. A coupling is the size of eQVzz/h, for the isotope's tabulated quadrupole moment Q (Stone, IAEA, INDC(NDS)-0833, 2021). A site's number counts its element's sites in the structure's order.", "Spin–orbit coupling is left out, which can move the gradients at and beside Ce. In our tests it moved some heavy elements' by next to nothing, and Bi's in Bi₂Se₃ by over half.", "The gradients are those of the magnetic state, whose order, uneven filling of the orbitals or slight distortion can give a site a gradient or an asymmetry that the structure's symmetry forbids. Where it makes a site's atoms differ, the largest is given. An NQR line leaves out the hyperfine field of that order, which would split it.", "The remaining notes are on the crystal's structure and ground state.", "r²SCAN leaves the 4f electron of trivalent Ce at the Fermi level, which can make an insulator a metal. A partly filled 4f shell has several states in r²SCAN, and a calculation can end in one that is up to 0.1 eV per atom above the lowest. r²SCAN puts the magnetic metals Cr, Fe and Co too low in energy beside many of their compounds, so one that has been made can seem unstable, most of all where that element is among its competing phases.", "r²SCAN can give a metal moments that are too large, or that the real one lacks, and can choose the wrong order."], "caution": "Some of these results are doubtful; see the notes after them.", "values": {"sites": {"Ce": {"Vzz_1e21_V_per_m2": null}, "Co": {"Vzz_1e21_V_per_m2": -0.98, "asymmetry": 0.09, "isotope": "59Co", "quadrupole_coupling_size_MHz": 9.97, "highest_NQR_line_MHz": 2.13}, "Al1": {"Vzz_1e21_V_per_m2": -4.52, "asymmetry": 0.14, "Vzz_axis": "towards a neighbouring Co", "isotope": "27Al", "quadrupole_coupling_size_MHz": 16.0, "highest_NQR_line_MHz": 4.79}, "Al2": {"Vzz_1e21_V_per_m2": 1.84, "asymmetry": 0.18, "Vzz_axis": "along a", "isotope": "27Al", "quadrupole_coupling_size_MHz": 6.51, "highest_NQR_line_MHz": 1.94}, "Al3": {"Vzz_1e21_V_per_m2": 1.62, "asymmetry": 0.78, "Vzz_axis": "at 86° to its shortest bond (to Co)", "isotope": "27Al", "quadrupole_coupling_size_MHz": 5.76, "highest_NQR_line_MHz": 1.58}}}, "structure": {"cell": {"a": 7.586, "b": 4.035, "c": 6.864}, "sites": [["Ce", "2e", 0.25, 0, 0.3826], ["Co", "2e", 0.25, 0, 0.8108], ["Al", "2a", 0, 0, 0], ["Al", "2f", 0.25, 0.5, 0.0414], ["Al", "4j", 0.0699, 0.5, 0.7029]], "relaxed_in": "r²SCAN", "starting_structure": "a calculated one from the Materials Project"}, "ground_state": {"method": "r²SCAN", "program": "dft", "energy_above_hull_meV_per_atom": 5, "magnetic_order": "ferromagnetic", "kind_of_order_is_decided_in_this_method": false}, "notes_on_the_results": {"notes": ["In 10²¹ V/m², Vzz comes out as −7.92 (asymmetry 0.82) at Ce. That isn't given as a value, since the f shell may be partly filled, and this calculation can't be relied on for which of its orbitals are filled.", "By Löwdin's projections, Al1's p orbital along the axis of Vzz holds 0.83 electrons, and the two across it 0.66 each on average; Al2's p orbital along the axis of Vzz holds 0.68 electrons, and the two across it 0.77 each on average; Al3's p orbital along the axis of Vzz holds 0.69 electrons, and the two across it 0.77 each on average. These counts move charge from anions to cations, so they compare only between sites with like neighbours, and to about 0.03 electron. In our tests an imbalance of under 0.2 electron followed the gradient poorly.", "At Co, a coarser mesh of k-points may change the gradient by up to a quarter, or by 0.04 × 10²¹ V/m² where it is small.", "Where the asymmetry is near 1, Vzz's sign and axis say little.", "The remaining notes are on the crystal's structure and ground state.", "Learned potentials relaxed some other structures of this formula and put them higher, and DFT didn't calculate them, so one may still be lower.", "The magnetic order is undecided, since the states that were compared may fill their orbitals differently."]}, "run_times": {"this_property": ["r²SCAN single point with electric field gradients, 2 runs (12 atoms, spin-polarised): 57 s (450 k-points) and 1.9 min (896 k-points) on 16 vCPUs (AMD EPYC).", "r²SCAN single point (12 atoms, 480 k-points, spin-polarised): 75 s on 16 vCPUs (AMD EPYC).", "Together these used 65 vCPU-minutes."]}}